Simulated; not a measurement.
{"formula": "Rb2NaAgF6", "space_group": "Fm-3m", "property": "refractive index and optical absorption", "method": {"name": "r²SCAN by independent particles, moved to HSE06's gap, without excitons, local fields, phonons or spin–orbit coupling", "program": "dft", "known_error": "We have no test on magnets, and in our tests on 54 other crystals with direct gaps over 1.2 eV, it missed the refractive index measured below the gap by 3% on average."}, "notes": ["The onsets share the error of HSE06's gap. We have no test on such magnets, and in our tests on 44 magnetic insulators of 3d metals HSE06 missed the measured gap by 0.7 eV on average.", "The remaining notes are on the crystal's structure and ground state.", "r²SCAN can choose the wrong magnetic order, or give one to a crystal that really has none."], "caution": "Some of these results are doubtful; see the notes after them.", "values": {"refractive_index_at_long_wavelengths": 1.62, "electronic_permittivity": 2.61, "refractive_index_at_589_nm": 1.67, "abbe_number": 12, "onset_of_direct_absorption_at_1_per_μm_eV": 2.92, "onset_above_band_gap_eV": 0.08, "onset_of_direct_absorption_at_10_per_μm_eV": 3.13, "direct_absorption_at_589_nm_per_μm": 0, "efficiency_of_an_ideal_solar_cell_0.5_μm_thick_by_direct_absorption_percent": 3.9}, "structure": {"cell": {"a": 8.616}, "sites": [["Rb", "8c", 0.25, 0.25, 0.25], ["Na", "4a", 0, 0, 0], ["Ag", "4b", 0.5, 0.5, 0.5], ["F", "24e", 0.2594, 0, 0]], "relaxed_in": "r²SCAN", "starting_structure": "a calculated one from the Alexandria database"}, "ground_state": {"method": "r²SCAN", "program": "dft", "energy_above_hull_meV_per_atom": 0, "magnetic_order": "antiferromagnetic"}, "notes_on_the_results": {"notes": ["Every transition is moved up by 1.55 eV, which makes the least direct gap 2.89 eV, as in HSE06. The band gap in HSE06 is 2.84 eV, and without phonons nothing is absorbed between the two.", "The transition across r²SCAN's least direct gap is weak: its Kane energy 2|p|²/m is 0.05 eV, as a mean over polarisations. The first transition at that point whose mean Kane energy is 1 eV or more lies 2.57 eV higher.", "Some polarisation reaches 1 per μm at 2.89 eV, and at 3.00 eV all of them do, a spread of 0.11 eV.", "Up to 10 eV, the mean ε₂, smoothed by 0.1 eV, has peaks of 0.82 at 3.2 eV, 4.3 at 4.7 eV and 7.1 at 5.7 eV.", "Sunlight (AM1.5G) offers 2.8 mA/cm² above the band gap of 2.84 eV, of which a film 500 nm thick on a mirror, with no reflection at its front, absorbs 1.7 by direct transitions. With only the radiative loss of a perfect absorber with that gap, a film's efficiency would be 3.9%. That is as uncertain as the absorption near the edge.", "The shift exceeds the gap that it corrects, so the strength of the absorption near the edge is uncertain. Where that absorption is strong, the index is uncertain too, even at long wavelengths. In a magnet one shift for all transitions is crude, and those within an ion's own shell, which colour many such crystals, are missing. Its magnetic order, with its orbitals, has less symmetry than the given structure, and so adds to any difference between polarisations. Domains, or warmth, would average that part out.", "The order of its spins splits polarisations that the given structure makes alike, so the spread of the onsets is unsure, and the birefringence may owe something to that order.", "The remaining notes are on the crystal's structure and ground state.", "Without a U, the gap in r²SCAN of a compound with moments on an open d shell can be several times too narrow."]}, "run_times": {"this_property": ["HSE06 single point (20 atoms, 32 k-points, spin-polarised): 18 s on 16 vCPUs (AMD EPYC).", "r²SCAN single point with independent-particle optics (20 atoms, 108 k-points, 154 bands, k·p interpolation between the k-points, spin-polarised): 2.0 min on 4 vCPUs (Intel Xeon).", "r²SCAN single point with independent-particle optics (20 atoms, 108 k-points, 1 k-point for the optics, 27 empty bands, spin-polarised): 21 s on 16 vCPUs (AMD EPYC).", "Together these used 18 vCPU-minutes."]}}